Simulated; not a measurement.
{"formula": "Sc2HfTiAs4", "space_group": "P2/m", "property": "magnetic moments under pressure", "method": {"name": "r²SCAN, from cells of slightly less and more volume with the shape and atoms relaxed, at 0 K", "program": "dft", "known_error": "In our tests of r²SCAN on three strongly magnetic metals, the net moment's fall with pressure was within 12% of the measured one in two of them, but three times too small in YFe₂, and in 29 crystals whose d ln m/d ln V was 1 or more, another meta-GGA found no magnetic order in half, and typically differed by a factor of two in the rest."}, "notes": ["The values leave out spin–orbit coupling.", "The remaining notes are on the crystal's structure and ground state.", "r²SCAN can give a metal moments that are too large, or that the real one lacks, and can choose the wrong order."], "values": {"log_moment_slope_with_log_volume": 4.81, "hydrostatic_bulk_modulus_GPa": 101}, "structure": {"cell": {"a": 6.579, "b": 3.804, "c": 6.621, "beta": 109.53}, "sites": [["Sc", "1a", 0, 0, 0], ["Sc", "1e", 0.5, 0.5, 0], ["Hf", "1f", 0, 0.5, 0.5], ["Ti", "1g", 0.5, 0, 0.5], ["As", "2m", 0.2526, 0, 0.7459], ["As", "2n", 0.257, 0.5, 0.258]], "relaxed_in": "r²SCAN", "starting_structure": "a calculated one from the Alexandria database"}, "ground_state": {"method": "r²SCAN", "program": "dft", "energy_above_hull_meV_per_atom": 38, "magnetic_order": "antiferromagnetic"}, "notes_on_the_results": {"notes": ["With 2% less and more volume (steps of 0.02 in ln V), and the shape and atoms relaxed, in the same magnetic order, the pressure changes by +2.10 and −1.94 GPa, which is a bulk modulus of 101 GPa. Each 1% of volume changes a by 0.35%, b by 0.33% and c by 0.33%, and the angles too.", "The integral of the spin density's size, which is 0.13 μB per atom, changes by −10.62% when squeezed and by +8.62% when stretched, so d ln m/d ln V is 4.81."]}, "run_times": {"this_property": ["r²SCAN relaxation in a fixed cell, 7 runs (16 atoms, 300 k-points, spin-polarised): from 69 s (3 steps) to 2.3 min (1 step) on 16 vCPUs, summing to 11 min."]}}